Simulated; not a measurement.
{"formula": "SrIn(BF4)F2", "space_group": "P1", "property": "electric field gradients and quadrupole couplings", "method": {"name": "r²SCAN+rVV10", "program": "dft", "known_error": "In our tests on 74 crystals, 83 quadrupole couplings of various elements lay typically 10% from the measured ones, and within 25% four times in five, though small ones can be far off."}, "notes": ["The gradients are for atoms at rest. Vzz is the tensor's principal value of largest size. A coupling is the size of eQVzz/h, for the isotope's tabulated quadrupole moment Q (Stone, IAEA, INDC(NDS)-0833, 2021). A site's number counts its element's sites in the structure's order.", "Spin–orbit coupling is left out, which can move the gradients at and beside In. In our tests it moved some heavy elements' by next to nothing, and Bi's in Bi₂Se₃ by over half.", "The remaining notes are on the crystal's structure and ground state.", "The gap of a halide in r²SCAN+rVV10 is typically 25 to 35% too narrow, by our tests."], "caution": "Some of these results are doubtful; see the notes after them.", "structure": {"cell": {"a": 4.458, "b": 4.981, "c": 7.301, "alpha": 77.49, "beta": 75.35, "gamma": 77.27}, "sites": [["Sr", "1a", 0, 0, 0], ["In", "1a", 0.6088, 0.6736, 0.6306], ["B", "1a", 0.2712, 0.3758, 0.2059], ["F", "1a", 0.1149, 0.6022, 0.296], ["F", "1a", 0.2186, 0.4452, 0.0139], ["F", "1a", 0.154, 0.1328, 0.2919], ["F", "1a", 0.5691, 0.8795, 0.9138], ["F", "1a", 0.5938, 0.3318, 0.1966], ["F", "1a", 0.9627, 0.3489, 0.7319]], "relaxed_in": "r²SCAN+rVV10", "starting_structure": "a calculated one from the Alexandria database"}, "values": {"sites": {"Sr": {"Vzz_1e21_V_per_m2": -6.56, "asymmetry": 0.87, "isotope": "87Sr", "quadrupole_coupling_size_MHz": 48.4, "highest_NQR_line_MHz": 7.55}, "In": {"Vzz_1e21_V_per_m2": -19.8, "asymmetry": 0.51, "Vzz_axis": "towards a neighbouring F", "isotope": "115In", "quadrupole_coupling_size_MHz": 369, "highest_NQR_line_MHz": 60.2}, "B": {"Vzz_1e21_V_per_m2": 0.39, "asymmetry": 0.33, "isotope": "11B", "quadrupole_coupling_size_MHz": 0.386, "highest_NQR_line_MHz": 0.197}, "F1": {"Vzz_1e21_V_per_m2": 14.0, "asymmetry": 0.14}, "F2": {"Vzz_1e21_V_per_m2": 13.0, "asymmetry": 0.19}, "F3": {"Vzz_1e21_V_per_m2": 14.0, "asymmetry": 0.18}, "F4": {"Vzz_1e21_V_per_m2": -2.97, "asymmetry": 0.65}, "F5": {"Vzz_1e21_V_per_m2": 14.2, "asymmetry": 0.16}, "F6": {"Vzz_1e21_V_per_m2": 5.08, "asymmetry": 0.26}}}, "ground_state": {"method": "r²SCAN+rVV10", "program": "dft", "energy_above_hull_meV_per_atom": 127, "magnetic_order": "none"}, "notes_on_the_results": {"notes": ["By Löwdin's projections, In's p orbital along the axis of Vzz holds 0.32 electrons, and the two across it 0.15 each on average. These counts move charge from anions to cations, so they compare only between sites with like neighbours, and to about 0.03 electron. In our tests an imbalance of under 0.2 electron followed the gradient poorly.", "Where the asymmetry is near 1, Vzz's sign and axis say little.", "The remaining notes are on the crystal's structure and ground state.", "The crystal's relaxation moved far from the starting structure."]}, "run_times": {"this_property": ["r²SCAN+rVV10 single point with electric field gradients (9 atoms, 288 k-points): 12 s on 16 vCPUs (AMD EPYC).", "r²SCAN+rVV10 single point (9 atoms, 288 k-points): 15 s on 16 vCPUs (AMD EPYC).", "Together these used 7.2 vCPU-minutes."]}}